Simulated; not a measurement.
{"formula": "Y3Ag8", "space_group": "C2/m", "property": "electric field gradients and quadrupole couplings", "method": {"name": "r²SCAN", "program": "dft", "known_error": "In our tests on 74 crystals, 83 quadrupole couplings of various elements lay typically 10% from the measured ones, and within 25% four times in five, though small ones can be far off."}, "notes": ["The gradients are for atoms at rest. Vzz is the tensor's principal value of largest size. A site's number counts its element's sites in the structure's order."], "caution": "Some of these results are doubtful; see the notes after them.", "structure": {"cell": {"a": 9.58, "b": 4.214, "c": 11.544, "beta": 105.47}, "sites": [["Y", "2a", 0, 0, 0], ["Y", "4i", 0.1097, 0, 0.6457], ["Ag", "4i", 0.1617, 0, 0.2698], ["Ag", "4i", 0.273, 0, 0.9079], ["Ag", "4i", 0.3672, 0, 0.5424], ["Ag", "4i", 0.4459, 0, 0.1762]], "relaxed_in": "r²SCAN", "starting_structure": "a calculated one from the Alexandria database"}, "values": {"sites": {"Y1": {"Vzz_1e21_V_per_m2": 4.66, "asymmetry": 0.24}, "Y2": {"Vzz_1e21_V_per_m2": 2.96, "asymmetry": 0.24}, "Ag1": {"Vzz_1e21_V_per_m2": 1.72, "asymmetry": 0.72, "Vzz_axis": "along a"}, "Ag2": {"Vzz_1e21_V_per_m2": -1.55, "asymmetry": 0.1, "Vzz_axis": "at 49° to its shortest bond (to Ag)"}, "Ag3": {"Vzz_1e21_V_per_m2": -3.92, "asymmetry": 0.35, "Vzz_axis": "at 35° to its shortest bond (to Ag)"}, "Ag4": {"Vzz_1e21_V_per_m2": -5.47, "asymmetry": 0.88, "Vzz_axis": "at 46° to its shortest bond (to Ag)"}}}, "ground_state": {"method": "r²SCAN", "program": "dft", "energy_above_hull_meV_per_atom": 62, "magnetic_order": "none"}, "notes_on_the_results": {"notes": ["By Löwdin's projections, Ag1's d orbitals hold 9.79 electrons, and dxy + dx²−y² − (dxz + dyz)/2 − dz² is +0.01, with z along the axis of Vzz; Ag3's d orbitals hold 9.77 electrons, and dxy + dx²−y² − (dxz + dyz)/2 − dz² is 0.00, with z along the axis of Vzz; Ag4's d orbitals hold 9.80 electrons, and dxy + dx²−y² − (dxz + dyz)/2 − dz² is −0.03, with z along the axis of Vzz. These counts move charge from anions to cations, so they compare only between sites with like neighbours, and to about 0.03 electron. A positive imbalance makes Vzz more positive, but uneven p orbitals, which aren't counted, often outweigh it.", "At Y1 and Y2, a coarser mesh of k-points may change the gradient by up to a quarter, or by 0.04 × 10²¹ V/m² where it is small.", "Where the asymmetry is near 1, Vzz's sign and axis say little."]}, "run_times": {"this_property": ["r²SCAN single point with electric field gradients, 2 runs (11 atoms): 14 s (432 k-points) and 34 s (800 k-points) on 16 vCPUs.", "r²SCAN single point (11 atoms, 432 k-points): 13 s on 16 vCPUs (AMD EPYC).", "Together these used 16 vCPU-minutes."]}}